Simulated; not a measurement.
{"formula": "CaLaAgFeO6", "space_group": "P1", "property": "effective masses", "method": {"name": "r²SCAN+U without spin–orbit coupling or phonons, as the bare bands' conductivity masses, averaged over each edge's carriers at 300 K", "program": "The DFT code and BoltzTraP2 26.3.1", "known_error": "We have no test on magnets, whose masses depend strongly on the functional and the U."}, "notes": ["A carrier's mass is the harmonic mean over directions.", "The distance to the next band is the least at one k-point, among the states within 0.1 eV of the edge.", "The moments are held in their order, which a real crystal may have lost at 300 K. Another order, even of nearly the same energy, can halve or double a heavy mass.", "These masses can depend strongly on the U, and with the same U two codes differed by a quarter in one of our tests. Real carriers in such a crystal may hop as small polarons, which are left out.", "The remaining notes are on the crystal's structure and ground state.", "In our tests on oxides, the gap in r²SCAN with a U missed measured ones by 0.5 eV on average, and was about as often too wide as too narrow.", "r²SCAN+U can choose the wrong magnetic order, or give one to a crystal that really has none."], "caution": "Some of these results are doubtful; see the notes after them.", "structure": {"cell": {"a": 5.62, "b": 5.849, "c": 7.617, "alpha": 89.38, "beta": 89.75, "gamma": 84.58}, "sites": [["Ag", "1a", 0, 0, 0], ["Ag", "1a", 0.4977, 0.4968, 0.4977], ["Ca", "1a", -0.0001, 0.4351, 0.7455], ["Ca", "1a", 0.4824, 0.0615, 0.2452], ["La", "1a", 0.5152, 0.9401, 0.7489], ["La", "1a", 0.9996, 0.5528, 0.2451], ["Fe", "1a", 0.0013, 0.9976, 0.4976], ["Fe", "1a", 0.4992, 0.4911, 0.995], ["O", "1a", 0.0936, 0.0411, 0.7457], ["O", "1a", 0.159, 0.2483, 0.4442], ["O", "1a", 0.2375, 0.3345, 0.0345], ["O", "1a", 0.3096, 0.8008, 0.0491], ["O", "1a", 0.3129, 0.8077, 0.4487], ["O", "1a", 0.3936, 0.5335, 0.75], ["O", "1a", 0.5916, 0.4549, 0.2437], ["O", "1a", 0.6844, 0.1873, 0.9564], ["O", "1a", 0.6967, 0.1942, 0.5465], ["O", "1a", 0.762, 0.6459, 0.9516], ["O", "1a", 0.8534, 0.739, 0.5515], ["O", "1a", 0.8944, 0.9585, 0.2517]], "relaxed_in": "r²SCAN+U (U = 2.5 eV on Fe)", "starting_structure": "a calculated one from the Alexandria database"}, "values": {"electron_mass_mₑ": 1.6, "electron_masses_by_direction_mₑ": {"at 10° from [111]": 1.1, "at 19° from [1−11]": 1.6, "at 11° from [10−1]": 3.4}, "electron_density_of_states_mass_mₑ": 2.8, "effective_density_of_conduction_states_at_300_K_per_cm3": 1.2e+20, "distance_to_the_next_conduction_band_of_its_spin_eV": 0.06, "hole_mass_mₑ": 1.9, "hole_masses_by_direction_mₑ": {"at 8° from [101]": 1.3, "at 14° from b": 1.4, "at 19° from [1−1−1]": 7.6}, "hole_density_of_states_mass_mₑ": 3.5, "effective_density_of_valence_states_at_300_K_per_cm3": 1.6e+20, "distance_to_the_next_valence_band_of_its_spin_eV": 0.14}, "ground_state": {"method": "r²SCAN+U", "program": "dft", "energy_above_hull_meV_per_atom": 77, "magnetic_order": "antiferromagnetic"}, "notes_on_the_results": {"notes": ["The gap of these bands, 0.36 eV, is well under HSE06's, 1.06, but HSE06 can overstate the gaps of such compounds, so either may be the nearer.", "The real crystal may be a metal, without these band edges.", "The magnetic cell is twice as large as the crystal's primitive cell. That folds the bands, so the next band can be the same one, brought from another wavevector."]}, "run_times": {"this_property": ["r²SCAN+U single point with band energies, 8 runs (40 atoms, 210 k-points, spin-polarised): from 4.3 min (bands at 68 k-points) to 10 min (bands at 281 k-points) on 16 vCPUs (AMD EPYC), summing to 63 min.", "BoltzTraP2, band interpolation and Boltzmann transport (40 atoms, 16 bands, 576 irreducible k-points): 11 s on 4 vCPUs (AMD EPYC).", "Together these used 17 vCPU-hours."]}}